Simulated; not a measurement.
{"formula": "ScNbSnC", "space_group": "P-6m2", "property": "plasma frequency and Fermi velocity", "method": {"name": "r²SCAN", "program": "The DFT code and BoltzTraP2 26.3.1", "known_error": "In our tests on 28 metals, its plasma frequencies missed the measured ones by 13% in the median and were mostly too high, most of all in the magnets Fe and FeSn, at 1.7 and 2.6 times the measured."}, "notes": ["BoltzTraP2 interpolated the bands from 2030 irreducible k-points. The sums over the Fermi surface are at 300 K, without spin–orbit coupling. The plasma frequency is Drude's, unscreened. All electrons are taken to have one mean free path λ, which isn't calculated. Correlations that make electrons heavier are left out."], "caution": "The crystal's structure or ground state is in some doubt; see the notes after the results.", "values": {"plasma_frequency_eV": 3.65, "rms_fermi_velocity_1e5_m_per_s": 4.21, "resistivity_times_mean_free_path_1e-16_ohm_m2": 18.2, "lowest_plasma_frequency_eV": 1.41, "highest_plasma_frequency_eV": 4.35, "resistivity_times_mean_free_path_along_best_axis_1e-16_ohm_m2": 12.9, "resistivity_times_mean_free_path_along_worst_axis_1e-16_ohm_m2": 99.3}, "structure": {"cell": {"a": 3.264, "c": 14.402}, "sites": [["Sc", "2g", 0, 0, 0.3283], ["Nb", "2h", "1/3", "2/3", 0.1596], ["Sn", "1a", 0, 0, 0], ["Sn", "1d", "1/3", "2/3", 0.5], ["C", "2i", "2/3", "1/3", 0.2412]], "relaxed_in": "r²SCAN", "starting_structure": "a calculated one from the Open Quantum Materials Database"}, "ground_state": {"method": "r²SCAN", "program": "dft", "energy_above_hull_meV_per_atom": 28, "magnetic_order": "none"}, "notes_on_the_results": {"notes": ["The plasma frequency is 4.35 eV in the ab plane and 1.41 along c, with a root mean square of 3.65. On their own k-mesh, these sums have 0.48 states per eV and atom at the Fermi level.", "The resistivity times λ is 12.9 × 10⁻¹⁶ Ω m² in the ab plane and 99.3 along c, with a harmonic mean of 18.2.", "The remaining notes are on the crystal's structure and ground state.", "Another structure of this formula, one from OQMD in space group P6_3mc, lies 11 meV per atom below the crystal."]}, "run_times": {"this_property": ["r²SCAN single point with band energies, 2 runs (8 atoms, 432 k-points): 15 s (bands at 72 k-points) and 57 s (bands at 132 k-points) on 4 vCPUs.", "r²SCAN single point with band energies, 7 runs (8 atoms, 432 k-points): from 11 s (bands at 320 k-points) to 23 s (bands at 2,030 k-points) on 16 vCPUs, summing to 1.7 min.", "BoltzTraP2, band interpolation and Boltzmann transport, 5 runs (8 atoms, 7 bands): from 7 s (72 irreducible k-points) to 47 s (2,030 irreducible k-points) on 4 vCPUs (AMD EPYC), summing to 82 s.", "Together these used 38 vCPU-minutes."]}}